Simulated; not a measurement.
{"formula": "C15H18N2O", "space_group": "P1", "property": "relaxed structure and formation energy", "method": {"name": "r²SCAN+rVV10", "program": "dft", "known_error": "On molecular and organic crystals with hydrogen in our tests, none with a Hubbard U, it put 14 formation energies 0.1 eV per atom below their measured enthalpies, and made volumes 5% too small, on average. Its competing phases and elements may have used any of our builds. Put on one zero, their energies agreed within 0.13 meV per atom in nine of ten, but about one magnetic run in fifty ended in another state."}, "notes": ["The hull is built from a list of measured and predicted phases of these elements, in the same method. Most of those were relaxed by a learned potential and then loosely by DFT, which in a few left the potential's cell as it was.", "The formation energy leaves out zero-point energy, which matters with so much hydrogen, and in our tests those of compounds rich in N–H bonds lay 0.06 to 0.19 eV per atom below their measured enthalpies.", "The cohesive energy is relative to free atoms, and not to free molecules.", "An organic compound can lie far above the hull and still keep, since its bonds change only over high barriers.", "The groups are judged by their atoms' distances, and leave out bonds to metals.", "A label such as C1 counts that element's sites, in the structure's order.", "The formation energy is relative to graphite, H₂ molecules, O₂ molecules and N₂ molecules.", "Our list of phases has no other structure of this formula, so none was compared.", "In a crystal of molecules, the gap in r²SCAN+rVV10 was typically 35 to 45% narrower than by G₀W₀ in our tests."], "structure": {"cell": {"a": 5.086, "b": 8.707, "c": 14.269, "alpha": 82.56, "beta": 85.84, "gamma": 89.27}, "sites": [["C", "1a", 0, 0, 0], ["C", "1a", 0.0366, 0.6346, 0.5004], ["C", "1a", 0.0578, 0.1956, 0.5213], ["C", "1a", 0.0598, 0.9438, 0.8386], ["C", "1a", 0.1632, 0.846, 0.5614], ["C", "1a", 0.1806, 0.3284, 0.7016], ["C", "1a", 0.2388, 0.7456, 0.4969], ["C", "1a", 0.2236, 0.0928, 0.9853], ["C", "1a", 0.2819, 0.0383, 0.8229], ["C", "1a", 0.3097, 0.9765, 0.5892], ["C", "1a", 0.3188, 0.1977, 0.658], ["C", "1a", 0.3216, 0.4824, 0.1098], ["C", "1a", 0.3629, 0.1118, 0.897], ["C", "1a", 0.3869, 0.6057, 0.9417], ["C", "1a", 0.4326, 0.0676, 0.7277], ["C", "1a", 0.4294, 0.5789, 0.1821], ["C", "1a", 0.4544, 0.3248, 0.2445], ["C", "1a", 0.4717, 0.4979, 0.0143], ["C", "1a", 0.5254, 0.6269, 0.8533], ["C", "1a", 0.5608, 0.7299, 0.1412], ["C", "1a", 0.5593, 0.0572, 0.3362], ["C", "1a", 0.6138, 0.1841, 0.2692], ["C", "1a", 0.6927, 0.5086, 0.318], ["C", "1a", 0.6963, 0.4098, -0.0031], ["C", "1a", 0.7521, 0.5403, 0.8371], ["C", "1a", 0.7788, 0.9557, 0.3335], ["C", "1a", 0.8363, 0.4313, 0.9089], ["C", "1a", 0.842, 0.6714, 0.5665], ["C", "1a", 0.9194, 0.9251, 0.9266], ["C", "1a", 0.9602, 0.024, 0.2646], ["H", "1a", 0.003, 0.2861, 0.7442], ["H", "1a", 0.1545, 0.9875, 0.241], ["H", "1a", 0.1265, 0.4206, 0.6471], ["H", "1a", 0.1143, 0.5126, 0.1006], ["H", "1a", 0.2238, 0.2497, 0.475], ["H", "1a", 0.2098, 0.6731, 0.954], ["H", "1a", 0.3095, 0.3783, 0.7477], ["H", "1a", 0.2908, 0.1506, 0.0421], ["H", "1a", 0.2617, 0.6027, 0.2324], ["H", "1a", 0.2935, 0.3288, 0.3012], ["H", "1a", 0.4211, 0.752, 0.4531], ["H", "1a", 0.3777, 0.0389, 0.3799], ["H", "1a", 0.471, 0.0093, 0.5341], ["H", "1a", 0.4845, 0.2453, 0.6084], ["H", "1a", 0.428, 0.8018, 0.097], ["H", "1a", 0.4558, 0.7108, 0.7975], ["H", "1a", 0.5376, 0.1839, 0.886], ["H", "1a", 0.5253, 0.5275, 0.3692], ["H", "1a", 0.638, 0.094, 0.7378], ["H", "1a", 0.6138, 0.7956, 0.1973], ["H", "1a", 0.6535, 0.619, 0.5895], ["H", "1a", 0.7387, 0.7082, 0.0973], ["H", "1a", 0.7581, 0.3216, 0.0517], ["H", "1a", 0.8089, 0.6144, 0.3041], ["H", "1a", 0.8153, 0.4155, 0.3506], ["H", "1a", 0.7468, 0.8514, 0.9376], ["H", "1a", 0.8059, 0.8472, 0.3778], ["H", "1a", 0.8623, 0.5574, 0.7686], ["H", "1a", 0.8004, 0.8592, 0.6452], ["H", "1a", 0.8895, 0.9857, 0.0685], ["H", "1a", 0.9681, 0.242, 0.1831], ["H", "1a", 0.9542, 0.1188, 0.4817], ["H", "1a", 0.9224, 0.2869, 0.5398], ["H", "1a", 1.0112, 0.3623, 0.8969], ["H", "1a", 1.0002, 0.8822, 0.7824], ["H", "1a", 1.0342, 0.5387, 0.4597], ["O", "1a", 0.3345, 0.3251, 0.156], ["O", "1a", 0.4291, 0.9336, 0.6779], ["N", "1a", 0.1466, 0.109, 0.6073], ["N", "1a", 0.6071, 0.4666, 0.2301], ["N", "1a", 0.8584, 0.1614, 0.2261], ["N", "1a", 0.9209, 0.799, 0.603]], "relaxed_in": "r²SCAN+rVV10", "before_relaxation": {"source": "a measured one from the Crystallography Open Database", "space_group": "P1", "cell": {"a": 5.262, "b": 8.874, "c": 14.518, "alpha": 82.45, "beta": 85.85, "gamma": 89.39}, "sites": [["C", "1a", 0, 0, 0], ["C", "1a", 0.0019, 0.6467, 0.512], ["C", "1a", 0.041, 0.1918, 0.5273], ["C", "1a", 0.0495, 0.9485, 0.843], ["C", "1a", 0.1369, 0.8481, 0.5709], ["C", "1a", 0.1575, 0.3227, 0.7062], ["C", "1a", 0.2028, 0.7488, 0.5095], ["C", "1a", 0.2157, 0.0893, 0.9846], ["C", "1a", 0.2656, 0.0392, 0.8254], ["C", "1a", 0.2792, 0.977, 0.5967], ["C", "1a", 0.2913, 0.1952, 0.6633], ["C", "1a", 0.3201, 0.4807, 0.1149], ["C", "1a", 0.3428, 0.1108, 0.898], ["C", "1a", 0.3795, 0.6013, 0.9494], ["C", "1a", 0.4012, 0.0688, 0.7304], ["C", "1a", 0.4212, 0.576, 0.1855], ["C", "1a", 0.4525, 0.3258, 0.2471], ["C", "1a", 0.4615, 0.4961, 0.0203], ["C", "1a", 0.5086, 0.6216, 0.8626], ["C", "1a", 0.552, 0.7241, 0.1444], ["C", "1a", 0.5572, 0.0635, 0.3343], ["C", "1a", 0.604, 0.1899, 0.2703], ["C", "1a", 0.6688, 0.5093, 0.3223], ["C", "1a", 0.6747, 0.414, 0.0014], ["C", "1a", 0.721, 0.5401, 0.8458], ["C", "1a", 0.7665, 0.9699, 0.3308], ["C", "1a", 0.8064, 0.4332, 0.9158], ["C", "1a", 0.8212, 0.6828, 0.5755], ["C", "1a", 0.9213, 0.9283, 0.9296], ["C", "1a", 0.9388, 0.036, 0.2662], ["H", "1a", 0.0087, 0.2838, 0.7436], ["H", "1a", 0.0971, 0.9963, 0.2493], ["H", "1a", 0.108, 0.3993, 0.6577], ["H", "1a", 0.1406, 0.5064, 0.1073], ["H", "1a", 0.1871, 0.225, 0.4865], ["H", "1a", 0.2349, 0.6592, 0.9606], ["H", "1a", 0.2705, 0.3662, 0.7445], ["H", "1a", 0.275, 0.135, 0.033], ["H", "1a", 0.28, 0.5983, 0.2295], ["H", "1a", 0.3176, 0.3309, 0.2968], ["H", "1a", 0.3545, 0.749, 0.4724], ["H", "1a", 0.4097, 0.0445, 0.3732], ["H", "1a", 0.4119, 0.0083, 0.5472], ["H", "1a", 0.4297, 0.2387, 0.6194], ["H", "1a", 0.4403, 0.7837, 0.1045], ["H", "1a", 0.4492, 0.6915, 0.8156], ["H", "1a", 0.4837, 0.1748, 0.8878], ["H", "1a", 0.5197, 0.52, 0.3631], ["H", "1a", 0.579, 0.0936, 0.7376], ["H", "1a", 0.5925, 0.7799, 0.1937], ["H", "1a", 0.668, 0.6319, 0.5924], ["H", "1a", 0.7059, 0.7023, 0.1088], ["H", "1a", 0.7325, 0.3427, 0.048], ["H", "1a", 0.759, 0.6042, 0.3104], ["H", "1a", 0.7774, 0.432, 0.351], ["H", "1a", 0.7795, 0.8651, 0.9403], ["H", "1a", 0.7851, 0.8765, 0.3671], ["H", "1a", 0.81, 0.5553, 0.7877], ["H", "1a", 0.8179, 0.8532, 0.6519], ["H", "1a", 0.9091, 0.9888, 0.0579], ["H", "1a", 0.9189, 0.2349, 0.1877], ["H", "1a", 0.9378, 0.1272, 0.4972], ["H", "1a", 0.9432, 0.2787, 0.5418], ["H", "1a", 0.9513, 0.3756, 0.9046], ["H", "1a", 0.9906, 0.9006, 0.7954], ["H", "1a", 0.9945, 0.5676, 0.4761], ["O", "1a", 0.336, 0.3263, 0.1597], ["O", "1a", 0.3977, 0.9362, 0.6833], ["N", "1a", 0.1247, 0.1075, 0.6131], ["N", "1a", 0.5929, 0.4661, 0.2339], ["N", "1a", 0.8419, 0.1709, 0.2299], ["N", "1a", 0.9023, 0.8075, 0.6108]]}}, "values": {"formation_energy_eV_per_atom": -0.089, "energy_above_hull_meV_per_atom": 172, "cohesive_energy_eV_per_atom": 4.81, "band_gap_eV": 3.77, "gap_is_direct": false, "least_direct_gap_eV": 4.04, "density_g_per_cm3": 1.29, "volume_Å3_per_atom": 8.68, "magnetic_order": "none", "covalent_groups_of_non_metals_per_formula_unit": {"C15H18N2O": 1}, "dimensions_of_bonding": 0, "is_polar": true, "nearest_neighbours_Å": {"H–N": 1.01, "C–H": 1.08, "C–N": 1.36, "C–C": 1.38, "C–O": 1.44}, "neighbours": {"C1, C2, C4, C7, C8, C13, C14, C19, C21, C24, C25, C26, C27 and C29": "1 H at 1.08 to 1.09 Å and 2 C at 1.38 to 1.42 Å (C–C–C 107 to 121°)", "C3 and C23": "3 H at 1.09 to 1.11 Å and 1 N at 1.45 Å", "C5 and C22": "1 N at 1.37 Å and 2 C at 1.38 to 1.48 Å", "C6 and C20": "3 H at 1.09 Å and 1 C at 1.51 Å", "C9 and C18": "3 C at 1.39 to 1.50 Å", "C10 and C17": "1 H at 1.11 Å, 1 O at 1.44 to 1.45 Å, 1 N at 1.45 Å and 1 C at 1.48 Å", "C11 and C16": "1 H at 1.11 Å, 1 N at 1.46 Å and 2 C at 1.51 to 1.55 Å", "C12 and C15": "1 H at 1.10 Å, 1 O at 1.44 Å and 2 C at 1.50 to 1.55 Å", "C28 and C30": "1 H at 1.08 Å, 1 N at 1.36 Å and 1 C at 1.38 Å (N–C–C 108°)", "H1, H2, H3, H4, H5, H6, H7, H8, H9, H10, H11, H12, H13, H14, H15, H16, H17, H18, H19, H20, H21, H22, H23, H24, H25, H26, H27, H28, H30, H32, H33, H34, H35 and H36": "1 C at 1.08 to 1.11 Å", "H29 and H31": "1 N at 1.01 to 1.02 Å, facing 1 O at 2.00 to 2.03 Å (N–H···O 143 to 147°)", "O1 and O2": "2 C at 1.44 to 1.45 Å (109° apart)", "N1 and N2": "3 C at 1.45 to 1.46 Å", "N3 and N4": "1 H at 1.01 to 1.02 Å and 2 C at 1.36 to 1.37 Å (C–N–C 110°)"}, "lowest_mixture_of_other_formulas": [{"formula": "CH4", "space_group": "I-43m", "share_of_atoms": 0.347, "formation_energy_eV_per_atom": -0.258, "structure_is_from": "the Materials Project"}, {"formula": "C", "share_of_atoms": 0.347}, {"formula": "NH3·H2O", "space_group": "Pbca", "share_of_atoms": 0.194, "formation_energy_eV_per_atom": -0.675}, {"formula": "NH3", "space_group": "P2_13", "share_of_atoms": 0.111, "formation_energy_eV_per_atom": -0.365, "structure_is_from": "the Materials Project"}], "energy_above_that_mixture_meV_per_atom": 172}, "measured": ["Measured at 290 K: a = 5.262 Å, b = 8.874 Å, c = 14.518 Å, α = 82.45°, β = 85.85° and γ = 89.39° (source paper unknown; COD 2008546). The relaxed volume is 6.8% smaller. In the measured cell, the relaxed fractional coordinates put every atom but H within 0.17 Å of its measured place, and every H within 0.33 Å. A measured place of H is often rough, above all where it was found with X-rays, which hardly see H and put it too near the atom that it is bonded to."], "notes_on_the_results": {"notes": ["DFT reaches this structure both by itself and after a learned potential has taken the relaxation's first steps. No distortion of lower symmetry was looked for, except any that an order of spins or orbitals brings, so the crystal may be unstable against one.", "Its volume ends 7% smaller than in the measured structure from which it began. The calculation leaves out thermal and zero-point expansion.", "The strongest bonds, judged by their lengths, form separate C₁₅H₁₈ON₂ groups, and the shortest contact between those is H–O at 2.00 Å. Between atoms other than H it is O–N at 2.87 Å.", "No moments survive from a start with parallel spins.", "The band gap is indirect, from the zone-boundary point k = (0.5, 0, 0.5) to the zone-boundary point k = (0, 0, 0.5). The least direct gap lies at the zone-boundary point k = (0.5, 0, 0). Here k is in the reciprocal axes of the conventional cell."]}, "run_times": {"relaxation_and_ground_state": ["The learned potential PET-MAD, first guess at the structure, which DFT may not use (72 atoms): 86 s on 4 vCPUs (AMD EPYC).", "r²SCAN+rVV10 single point, 2 runs (72 atoms, 20 k-points, spin-polarised): 32 to 53 s each on 16 vCPUs (Intel Xeon).", "r²SCAN+rVV10 relaxation, 4 runs (72 atoms): from 26 s (12 k-points, 8 steps) to 73 s (20 k-points, 12 steps) on 16 vCPUs (Intel Xeon), summing to 3.5 min.", "r²SCAN+rVV10 single point with band energies, 2 runs (72 atoms, 20 k-points): 43 s (bands at 44 k-points) and 56 s (bands at 81 k-points) on 16 vCPUs (Intel Xeon).", "Together these used 1.8 vCPU-hours."]}}